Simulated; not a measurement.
{"fragment": "COOH", "formula": "CHO2", "covered_by": "hfac*, 3 in the cell, or 1.6 a nm²", "abbreviations": {"hfac": "hexafluoroacetylacetonate, C5HO2F6"}, "face": "Ir(211)", "about": "Part of a network of reactions for the thermal atomic layer deposition of Ir on itself. The slab was cut from the crystal at rev-vdW-DF2's lattice (a = 3.859 Å), and is 8.5 Å thick, with its lowest 50% of atoms held. It has (111) terraces three atoms wide, between (100) steps. In rev-vdW-DF2's tests of this slab with Cl, CO and an adatom, a finer k-mesh than the energies' moved an energy of adsorption by up to 0.008 eV (0.4%), a wider cell (where the site was the same) by 0.009 eV (0.5%), and more held layers by 0.02 eV (1.2%), where the percentages are of those energies' mean size.", "method": "Plane-wave PAW DFT in our DFT code. rev-vdW-DF2 made the structures and vibrations, from starts that learned potentials proposed, and r²SCAN+rVV10, optB88-vdW and RPBE are single points on those structures. optB88-vdW is close kin to rev-vdW-DF2, so their agreement shows little. RPBE has no dispersion, so it binds large fragments too weakly, to the slab and to each other. A star marks what is adsorbed. Energies are electronic, with no zero-point energy unless they say so. PET-MAD ran with D3 dispersion. The slab is Ir120, with its lowest 60 atoms held, in a cell of 1.82 nm² by 27.5 Å, with a dipole correction. Its k-mesh is 2×2 shifted for structures and 2×2 shifted for energies, which are extrapolated from a Gaussian smearing of 0.2 eV. Each energy had a search for lower electronic states. rev-vdW-DF2's also tested for a magnet, and the other methods have spin only where it found one. In a bond or a structure the slab's atoms are marked (s) and the layer's (l), and z is from the slab's highest atom under the layer alone. Atoms count as bonded within 1.22 times the sum of their covalent radii plus 0.1 Å, and hollows of different stacking aren't told apart. Wavenumbers are with the slab held still, so by the reduced mass the stretch of a bond to one of its atoms is too low, by up to about half where that atom is much the lighter. The layer is held still too, so the stretch of a heavy atom's bond to one of its light atoms can be several times too low. The layer's copies are spectators, and whatever the equation names is added to them. Every structure has that same count, which stay whole on the slab but are arranged anew, and its energy is taken against the layer alone, as its own search arranged it, which needn't be the lowest way. What is added can squeeze the spectators into the rest of a small cell, which can cost more than on a wide face at this coverage. Only a metal atom that is added, bare or in a complex, may bond to spectators, and not if one of its ligands is their like. Any other bond to one counts as another species, and so as another step. Whether such a layer would form, or last at a process's temperature, isn't tested here.", "the_layer_alone_in_rev-vdW-DF2": {"copies_by_their_bonds": {"C to 1 Ir (×2); O to 1 Ir (×2)": 2, "C to 1 Ir (×2); O to 1 Ir": 1}}, "known_errors": ["Against 9 binding energies of H, O and small molecules on Ru, Rh and Ir, derived from measurements, the mean absolute error was 0.33 eV (29% of the mean size) in rev-vdW-DF2, 0.49 (43%) in r²SCAN+rVV10, 0.33 (29%) in optB88-vdW and 0.29 (25%) in RPBE. In rev-vdW-DF2, all of them were too strong. RPBE's error is mostly that of NH₃ and two alkanes, which it binds too weakly or not at all. In rev-vdW-DF2, 7 differences between them of over 0.2 eV (0.61 on average) were 25% off, and 100% had the right sign. So rev-vdW-DF2 missed our pass mark (0.2 eV and 25%, with differences under 50% off and 85% right in sign). Trends between faces are barely tested. No measured case had a halogen, a precursor or a large ligand, or was on Mo or a compound.", "That check is of clean faces. Among spectators only two values were checked, water's binding among O on Ru and CO's barrier to burning among O on Rh (with 0.44 of a layer, against the measured 0.5), and the mean absolute error was 0.18 eV (20% of the mean size) in rev-vdW-DF2, 0.33 (37%) in r²SCAN+rVV10, 0.18 (21%) in optB88-vdW and 0.27 (30%) in RPBE. These are too few for a pass.", "A lower arrangement may exist. A fragment that is no step's reactant has seldom had such a start.", "Of 161 random states and tops on covered faces, a search twice as long from another seed found one lower by over 0.1 eV for 29 (18%), by 1.12 eV at most, and only a higher one for 25. It found one for 1 of the 2 that had none.", "In 14 random cases with no spin in the narrower cells, VASP's r²SCAN+rVV10 gave the saddles' heights over their two ends within 0.008 eV of this program's on average (1.0% of their mean size), and 0.04 eV at worst."], "search": "The learned potential PET-MAD relaxed 66 starts, and then 32 changes to the lowest. Some were set aside, as it bonded to a spectator (7 starts); a spectator broke up (2 starts); it broke up (1 start). Another learned potential relaxed the lowest again. DFT relaxed 3 of the proposed structures.", "reaction": "2 H2O(g) + CH4(g) → COOH* + 3.5 H2(g)", "its_energy_eV": {"covered": {"rev-vdW-DF2": 0.46, "r²SCAN+rVV10": 0.5, "optB88-vdW": 0.38, "RPBE": 1.28, "range": "0.90 eV, 137% of their mean size (0.12 eV without RPBE)", "signs": "agree"}, "clean": {"rev-vdW-DF2": 0.61, "r²SCAN+rVV10": 0.66, "optB88-vdW": 0.56, "RPBE": 1.33}}, "rise_from_the_clean_face_eV": {"rev-vdW-DF2": -0.15, "r²SCAN+rVV10": -0.15, "optB88-vdW": -0.17, "RPBE": -0.05, "range": "0.12 eV, 92% of their mean size (0.02 eV without RPBE)", "signs": "agree"}, "in_rev-vdW-DF2": {"bonded": "O to 1 Ir; C to 1 Ir", "bonded_on_the_clean_face": "O to 1 Ir; C to 1 Ir", "bonds_to_the_slab_Å": {"O1–Ir(s)": [2.11], "C2–Ir(s)": [1.99]}, "own_bonds_Å": {"O1–C2": 1.28, "C2–O3": 1.33, "O3–H4": 0.98}, "bader_charge_e": -0.22, "bader_charges_e": {"O1": -1.02, "C2": 1.27, "O3": -1.07, "H4": 0.6}, "work_function_eV": {"the_layer_alone": 5.92, "with_it": 5.91}, "wavenumbers_cm-1": "47 130 163 290 384 502 622 721 1131 1246 1407 3547", "to_the_nearest_spectators_Å": ["H4–O(l) 2.49", "O1–F(l) 2.98", "O1–F(l) 4.62"], "structure_Å": "O1 0.00 0.00 1.90; C2 0.26 -1.24 1.75; O3 0.70 -1.87 2.83; H4 0.90 -2.80 2.61; Ir(s) -0.47 0.63 -0.06; Ir(s) 0.05 -2.01 -0.07; O(l) 1.22 -5.15 1.83; F(l) -2.80 0.40 2.85; F(l) 3.46 2.38 3.83"}, "notes": ["Some of the clean face's values are from a cell of another width."], "run_times": ["a search for a fragment's layers with the learned potential PET-MAD (218 atoms): 7,757 s on 16 vCPUs (AMD EPYC).", "anneals by molecular dynamics, and relaxations with a learned potential, and not DFT (162 atoms): 133 s on one shared H100.", "relaxations with a learned potential, and not DFT, 2 runs (162 to 166 atoms): 2 to 3 s each on one shared H100.", "rev-vdW-DF2 relaxation of a slab in our DFT code, 7 runs (162 to 166 atoms): 438 to 1,166 s each on 16 vCPUs (AMD EPYC, Intel Xeon).", "rev-vdW-DF2 single point on a slab in our DFT code, with a search for lower electronic states, 4 runs (162 to 166 atoms): 148 to 2,304 s each on 16 vCPUs (AMD EPYC, Intel Xeon).", "a search for a fragment's poses with the learned potential PET-MAD (124 atoms): 957 s on 16 vCPUs (Intel Xeon).", "a search for a fragment's poses among spectators with the learned potential PET-MAD (166 atoms): 935 s on 16 vCPUs (AMD EPYC).", "r²SCAN+rVV10 single point on a slab in our DFT code, with a search for lower electronic states, 2 runs (162 to 166 atoms): 319 to 360 s each on 16 vCPUs (AMD EPYC).", "optB88-vdW single point on a slab in our DFT code, with a search for lower electronic states, 2 runs (162 to 166 atoms): 113 to 162 s each on 16 vCPUs (AMD EPYC, Intel Xeon).", "RPBE single point on a slab in our DFT code, with a search for lower electronic states, 2 runs (162 to 166 atoms): 130 to 259 s each on 16 vCPUs (AMD EPYC, Intel Xeon).", "rev-vdW-DF2 force constants of an adsorbate by finite differences in our DFT code (166 atoms): 1,185 s on 16 vCPUs (AMD EPYC)."]}